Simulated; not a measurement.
{"formula": "CrAl7", "space_group": "Fm-3m", "property": "plasma frequency and Fermi velocity", "method": {"name": "r²SCAN", "program": "The DFT code and BoltzTraP2 26.3.1", "known_error": "In our tests on 28 metals, its plasma frequencies missed the measured ones by 13% in the median and were mostly too high, most of all in the magnets Fe and FeSn, at 1.7 and 2.6 times the measured."}, "notes": ["BoltzTraP2 interpolated the bands from 165 irreducible k-points. The sums over the Fermi surface are at 300 K, without spin–orbit coupling. The plasma frequency is Drude's, unscreened. All electrons are taken to have one mean free path λ, which isn't calculated. Correlations that make electrons heavier are left out.", "These are the figures of the magnetic order that is given, and can change much with that order.", "The remaining notes are on the crystal's structure and ground state.", "r²SCAN puts the magnetic metals Cr, Fe and Co too low in energy beside many of their compounds, so one that has been made can seem unstable, most of all where that element is among its competing phases.", "r²SCAN can give a metal moments that are too large, or that the real one lacks, and can choose the wrong order."], "structure": {"cell": {"a": 7.925}, "sites": [["Cr", "4a", 0, 0, 0], ["Al", "4b", 0.5, 0.5, 0.5], ["Al", "24d", 0, 0.25, 0.25]], "relaxed_in": "r²SCAN", "starting_structure": "a calculated one from the Alexandria database"}, "values": {"plasma_frequency_eV": 6.49, "rms_fermi_velocity_1e5_m_per_s": 8.24, "resistivity_times_mean_free_path_1e-16_ohm_m2": 10.3, "spin_polarisation_of_current_percent": -3}, "ground_state": {"method": "r²SCAN", "program": "dft", "energy_above_hull_meV_per_atom": 43, "magnetic_order": "ferromagnetic"}, "notes_on_the_results": {"notes": ["The mean plasma frequency is 4.52 eV for the majority spin and 4.66 eV for the minority spin, which add in squares. In these sums the two spins have 0.21 and 0.16 states per eV and atom, with root-mean-square velocities of 7.61 and 9.02 × 10⁵ m/s. With one relaxation time, the current's spin polarisation is 3%, in favour of the minority spin."]}, "run_times": {"this_property": ["r²SCAN single point with band energies, 5 runs (8 atoms, 9×9×9 k-mesh, spin-polarised): from 10 s (bands at 72 k-points) to 83 s (bands at 320 k-points) on 4 vCPUs, summing to 2.5 min.", "BoltzTraP2, band interpolation and Boltzmann transport, 3 runs (8 atoms): from 19 s (11 bands, 35 irreducible k-points) to 23 s (11 bands, 165 irreducible k-points) on 4 vCPUs (Intel Xeon), summing to 61 s.", "Together these used 14 vCPU-minutes."]}}